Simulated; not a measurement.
{"formula": "Na3Cr2PuS6", "space_group": "C2/m", "property": "electric field gradients and quadrupole couplings", "method": {"name": "r²SCAN", "program": "dft", "known_error": "In our tests on 74 crystals, none a known magnet or with a U, 83 quadrupole couplings lay typically 10% from the measured ones, but small ones can be far off, and in four salts with nearly degenerate d orbitals Fe's Mössbauer splittings were mostly 1.6 to 3 times too large."}, "notes": ["The gradients are for atoms at rest. Vzz is the tensor's principal value of largest size. A coupling is the size of eQVzz/h, for the isotope's tabulated quadrupole moment Q (Stone, IAEA, INDC(NDS)-0833, 2021). A site's number counts its element's sites in the structure's order.", "Spin–orbit coupling is left out, which can move the gradients at and beside Pu. In our tests it moved some heavy elements' by next to nothing, and Bi's in Bi₂Se₃ by over half.", "The gradients are those of the magnetic state, whose order, uneven filling of the orbitals or slight distortion can give a site a gradient or an asymmetry that the structure's symmetry forbids. Where it makes a site's atoms differ, the largest is given. An NQR line leaves out the hyperfine field of that order, which would split it.", "The remaining notes are on the crystal's structure and ground state.", "A partly filled 5f shell has several states in r²SCAN, and a calculation can end in one that is up to 0.1 eV per atom above the lowest, with another gap and another ranking of the magnetic orders.", "r²SCAN puts the filled 5f levels of plutonium too high and the empty ones too low, so the real gap may be much wider than r²SCAN's.", "The ground state's two gaps alone don't show whether spin–orbit coupling has inverted the bands.", "With spin–orbit coupling a gap in r²SCAN is usually too narrow, unless the bands are inverted, so it needn't be nearer the real one than the gap without.", "r²SCAN can choose the wrong magnetic order, or give one to a crystal that really has none."], "caution": "Some of these results are doubtful; see the notes after them.", "values": {"sites": {"Na1": {"Vzz_1e21_V_per_m2": -1.29, "asymmetry": 0.01, "Vzz_axis": "towards a neighbouring S", "isotope": "23Na", "quadrupole_coupling_size_MHz": 3.25, "highest_NQR_line_MHz": 1.62}, "Na2": {"Vzz_1e21_V_per_m2": -0.69, "asymmetry": 0.98, "isotope": "23Na", "quadrupole_coupling_size_MHz": 1.73, "highest_NQR_line_MHz": 0.996}, "Cr": {"Vzz_1e21_V_per_m2": -0.36, "asymmetry": 0.48, "isotope": "53Cr", "quadrupole_coupling_size_MHz": 1.29, "highest_NQR_line_MHz": 0.671}, "Pu": {"Vzz_1e21_V_per_m2": null}, "S1": {"Vzz_1e21_V_per_m2": -6.7, "asymmetry": 0.22, "isotope": "33S", "quadrupole_coupling_size_MHz": 11.2, "highest_NQR_line_MHz": 5.67}, "S2": {"Vzz_1e21_V_per_m2": -6.19, "asymmetry": 0.25, "isotope": "33S", "quadrupole_coupling_size_MHz": 10.4, "highest_NQR_line_MHz": 5.25}}}, "structure": {"cell": {"a": 6.419, "b": 11.173, "c": 6.971, "beta": 108.49}, "sites": [["Na", "2a", 0, 0, 0], ["Na", "4g", 0, 0.339, 0], ["Cr", "4h", 0, 0.1672, 0.5], ["Pu", "2d", 0, 0.5, 0.5], ["S", "4i", 0.2066, 0, 0.7149], ["S", "8j", 0.2465, 0.1827, 0.2897]], "relaxed_in": "r²SCAN", "starting_structure": "a calculated one from the Alexandria database"}, "ground_state": {"method": "r²SCAN", "program": "dft", "energy_above_hull_meV_per_atom": 44, "magnetic_order": "ferromagnetic", "kind_of_order_is_decided_in_this_method": false}, "notes_on_the_results": {"notes": ["In 10²¹ V/m², Vzz comes out as +19.5 (asymmetry 0.65) at Pu. That isn't given as a value, since the f shell may be partly filled, and this calculation can't be relied on for which of its orbitals are filled.", "Where the asymmetry is near 1, Vzz's sign and axis say little.", "The remaining notes are on the crystal's structure and ground state.", "The ground state's moments on plutonium are the spins alone, without the orbital moments that spin–orbit coupling brings. The real moments on plutonium, and their order, may be quite different, or they may vanish.", "The magnetic order is undecided, since the lowest states are too close to rank with confidence.", "The gap depends on the order: in r²SCAN and on the same k-points, another state, with opposed spins and no net moment, has a gap that is 0.16 eV wider."]}, "run_times": {"this_property": ["r²SCAN single point with electric field gradients (12 atoms, 192 k-points, spin-polarised): 85 s on 16 vCPUs (Intel Xeon)."]}}